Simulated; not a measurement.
{"formula": "C12H12Na2O14Rb2", "space_group": "P-1", "property": "electronic permittivity and Born charges", "method": {"name": "HSE06 perturbation theory, with the ions held, on the structure from r²SCAN+rVV10", "program": "dft", "known_error": "In our tests of HSE06 on 19 crystals without moments, the electronic permittivity was typically 2% from the measured one, and at worst 35% too low, but no tested crystal was molecular or hydrogen-bonded."}, "notes": ["The indices and the reflectance, at normal incidence, hold well below the gap and above the vibrations, and the polarisability is by Clausius and Mossotti's relation. A single permittivity is a mean over directions, and the single index and the reflectance follow from the mean electronic permittivity. The principal indices are listed lowest first, and the birefringence is their spread.", "Tensors have x along a and y in the plane of a and b, and a Born tensor is that of the atom at its site's listed position, with a row for each direction of the field. An element's sites are numbered in the structure's order.", "The remaining notes are on the crystal's structure and ground state.", "The gap in r²SCAN+rVV10 is typically 20 to 30% too narrow, by our tests."], "caution": "Some of these results are doubtful; see the notes after them.", "values": {"electronic_permittivity": 2.3, "refractive_index": 1.52, "principal_refractive_indices": [1.487, 1.51, 1.55], "birefringence": 0.064, "reflectance_below_the_gap": 0.042, "electronic_polarisability_Å3_per_formula_unit": 32.3, "electronic_permittivity_tensor": [[2.23, 0.04, 0.01], [0.04, 2.31, 0.06], [0.01, 0.06, 2.35]], "born_charges_e": [{"site": "Rb", "mean": 1.29, "tensor": [[1.2, -0.08, -0.07], [-0.03, 1.38, 0.08], [-0.03, 0.01, 1.29]]}, {"site": "Na", "mean": 1.13, "tensor": [[1.17, 0.05, -0.01], [-0.04, 1.09, -0.09], [-0.08, -0.14, 1.13]]}, {"site": "H1", "mean": 1.15, "tensor": [[1.45, 1.04, 0.13], [1.48, 1.66, 0.11], [0.76, 0.62, 0.33]]}, {"site": "H2", "mean": 1.09, "tensor": [[0.65, 0.67, 0.67], [0.39, 0.95, 0.78], [0.67, 1.4, 1.68]]}, {"site": "H3", "mean": 0.47, "tensor": [[0.49, -0.11, 0.02], [-0.09, 0.44, -0.13], [-0.03, -0.08, 0.47]]}, {"site": "H4", "mean": 0.04, "tensor": [[0.11, -0.05, -0.03], [-0.02, 0.01, 0.01], [-0.04, 0.04, 0.01]]}, {"site": "H5", "mean": 0.09, "tensor": [[0.1, 0.02, -0.01], [0, 0.1, -0.07], [0, -0.03, 0.06]]}, {"site": "H6", "mean": 0.06, "tensor": [[0.01, 0.02, -0.02], [0.01, 0.05, -0.06], [0.03, -0.05, 0.12]]}, {"site": "H7", "mean": 0.01, "tensor": [[0.08, -0.02, -0.05], [-0.01, 0, 0.04], [-0.06, 0.11, -0.06]]}, {"site": "C1", "mean": 1.7, "tensor": [[1.28, 0.65, -0.35], [0.58, 1.32, 0.89], [-0.41, 0.83, 2.51]]}, {"site": "C2", "mean": 0.51, "tensor": [[0.92, -0.17, -0.05], [-0.18, 0.54, 0.26], [0.02, 0.29, 0.06]]}, {"site": "C3", "mean": 1.53, "tensor": [[1.42, -0.87, -0.63], [-0.96, 1.52, 0.01], [-0.47, -0.12, 1.67]]}, {"site": "C4", "mean": -0.14, "tensor": [[-0.3, -0.17, 0.2], [-0.28, -0.18, 0.03], [-0.02, 0.04, 0.05]]}, {"site": "C5", "mean": 1.52, "tensor": [[0.65, -0.22, 0.98], [-0.18, 2.11, -0.13], [0.73, -0.39, 1.8]]}, {"site": "C6", "mean": -0.18, "tensor": [[-0.18, -0.19, -0.13], [-0.06, -0.23, -0.19], [-0.13, -0.21, -0.14]]}, {"site": "O1", "mean": -0.96, "tensor": [[-1.12, 0.35, 0.04], [0.25, -1.0, 0], [0.14, -0.14, -0.75]]}, {"site": "O2", "mean": -1.29, "tensor": [[-1.23, -0.29, 0.4], [-0.11, -0.9, -0.27], [0.7, -0.04, -1.75]]}, {"site": "O3", "mean": -1.32, "tensor": [[-1.26, 0.22, 0.62], [0.42, -1.0, -0.28], [0.36, 0.09, -1.71]]}, {"site": "O4", "mean": -1.6, "tensor": [[-1.23, -0.73, -0.14], [-1.01, -1.78, -0.72], [-0.62, -1.13, -1.78]]}, {"site": "O5", "mean": -1.12, "tensor": [[-0.76, 0.13, -0.2], [0.02, -1.77, -0.07], [-0.15, 0.29, -0.85]]}, {"site": "O6", "mean": -1.31, "tensor": [[-1.33, 0.78, -0.07], [0.72, -1.68, 0.22], [0.11, 0.04, -0.92]]}, {"site": "O7", "mean": -1.53, "tensor": [[-1.07, -0.17, -0.88], [0.02, -1.31, 0.01], [-0.75, -0.43, -2.2]]}]}, "structure": {"cell": {"a": 5.831, "b": 8.362, "c": 10.181, "alpha": 71.95, "beta": 78.24, "gamma": 73.01}, "sites": [["Rb", "2i", 0.2075, 0.2128, 0.7092], ["Na", "2i", 0.2633, 0.8791, 0.5614], ["H", "1a", 0, 0, 0], ["H", "1h", 0.5, 0.5, 0.5], ["H", "2i", 0.0892, 0.604, 0.6677], ["H", "2i", 0.1992, 0.3823, 0.0041], ["H", "2i", 0.4148, 0.643, 0.8211], ["H", "2i", 0.4297, 0.204, 0.0723], ["H", "2i", 0.3734, 0.5481, 0.1003], ["C", "2i", 0.087, 0.1501, 0.1082], ["C", "2i", 0.2142, 0.3404, 0.2222], ["C", "2i", 0.2456, 0.1871, 0.354], ["C", "2i", 0.2417, 0.2725, 0.0954], ["C", "2i", 0.4056, 0.5251, 0.3087], ["C", "2i", 0.4068, 0.4434, 0.1952], ["O", "2i", -0.0195, 0.4526, 0.24], ["O", "2i", 0.0539, 0.8921, 0.7862], ["O", "2i", 0.079, 0.1931, 0.4548], ["O", "2i", 0.119, 0.0966, -0.0016], ["O", "2i", 0.3307, 0.6824, 0.2938], ["O", "2i", 0.4326, 0.0665, 0.3533], ["O", "2i", 0.496, 0.4176, 0.4209]], "relaxed_in": "r²SCAN+rVV10", "starting_structure": "a measured one from the Crystallography Open Database"}, "ground_state": {"method": "r²SCAN+rVV10", "program": "dft", "energy_above_hull_meV_per_atom": 122, "magnetic_order": "none"}, "notes_on_the_results": {"notes": ["The structure's stability wasn't tested in HSE06. In r²SCAN+rVV10 a vibration at Γ is imaginary, at 465i cm⁻¹."]}, "run_times": {"this_property": ["HSE06 single point (42 atoms, 8 k-points): 27 s on 16 vCPUs (Intel Xeon).", "HSE06 DFPT permittivity and Born charges with their ground state (42 atoms, 8 k-points, further k-points of its own for the field's response): 3.3 min on 16 vCPUs (Intel Xeon).", "Together these used 60 vCPU-minutes."]}}